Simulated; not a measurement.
{"formula": "La2NbIr4Si3", "space_group": "P-4m2", "property": "plasma frequency and Fermi velocity", "method": {"name": "r²SCAN", "program": "The DFT code and BoltzTraP2 26.3.1", "known_error": "In our tests on 28 metals, its plasma frequencies missed the measured ones by 13% in the median and were mostly too high, most of all in the magnets Fe and FeSn, at 1.7 and 2.6 times the measured."}, "notes": ["BoltzTraP2 interpolated the bands from 126 irreducible k-points. The sums over the Fermi surface are at 300 K, without spin–orbit coupling. The plasma frequency is Drude's, unscreened. All electrons are taken to have one mean free path λ, which isn't calculated. Correlations that make electrons heavier are left out.", "These are the figures of the magnetic order that is given, and can change much with that order."], "caution": "The crystal's structure or ground state is in some doubt; see the notes after the results.", "values": {"plasma_frequency_eV": 2.4, "rms_fermi_velocity_1e5_m_per_s": 2.41, "resistivity_times_mean_free_path_1e-16_ohm_m2": 25.1, "lowest_plasma_frequency_eV": 1.35, "highest_plasma_frequency_eV": 2.78, "resistivity_times_mean_free_path_along_best_axis_1e-16_ohm_m2": 19.8, "resistivity_times_mean_free_path_along_worst_axis_1e-16_ohm_m2": 54.1, "spin_polarisation_of_current_percent": -7}, "structure": {"cell": {"a": 4.195, "c": 10.372}, "sites": [["La", "2g", 0, 0.5, 0.2555], ["Nb", "1a", 0, 0, 0], ["Ir", "1c", 0.5, 0.5, 0.5], ["Ir", "1d", 0, 0, 0.5], ["Ir", "2g", 0, 0.5, 0.8603], ["Si", "1b", 0.5, 0.5, 0], ["Si", "2g", 0, 0.5, 0.6222]], "relaxed_in": "r²SCAN", "starting_structure": "a calculated one from the Alexandria database"}, "ground_state": {"method": "r²SCAN", "program": "dft", "energy_above_hull_meV_per_atom": 20, "magnetic_order": "ferromagnetic", "kind_of_order_is_decided_in_this_method": false}, "notes_on_the_results": {"notes": ["The plasma frequency is 2.78 eV in the ab plane and 1.35 along c, with a root mean square of 2.40.", "The resistivity times λ is 19.8 × 10⁻¹⁶ Ω m² in the ab plane and 54.1 along c, with a harmonic mean of 25.1.", "The mean plasma frequency is 1.63 eV for the majority spin and 1.76 eV for the minority spin, which add in squares. In these sums the two spins have 0.39 and 0.30 states per eV and atom, with root-mean-square velocities of 2.19 and 2.66 × 10⁵ m/s. With one relaxation time, the current's spin polarisation is 7%, in favour of the minority spin.", "The remaining notes are on the crystal's structure and ground state.", "The magnetic order is undecided, since the lowest states are too close to rank with confidence. DFT often gives a metal weak moments that the real one lacks, so this one's may not be real.", "The moments vanish in a run with spin–orbit coupling, so the magnetic order that is given may exist only without it."]}, "run_times": {"this_property": ["r²SCAN single point with band energies, 3 runs (10 atoms, 486 k-points, spin-polarised): from 20 s (bands at 50 k-points) to 55 s (bands at 320 k-points) on 16 vCPUs (AMD EPYC), summing to 1.7 min.", "BoltzTraP2, band interpolation and Boltzmann transport, 2 runs (10 atoms, 12 bands): 5 s (50 irreducible k-points) and 5 s (126 irreducible k-points) on 4 vCPUs (AMD EPYC).", "Together these used 28 vCPU-minutes."]}}